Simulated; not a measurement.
{"formula": "Tl4ErY3S8", "space_group": "R-3m", "property": "band gap", "method": {"name": "HSE06, without phonons or spin–orbit coupling, but for the values that name the coupling", "program": "our DFT code", "known_error": "In our tests on six semiconductors with 4f electrons in the core, HSE06's gap was narrower than the measured one, mostly an edge of absorption, by 0.35 eV on average and by up to 0.6."}, "notes": ["Whether the gap is direct is left open, since the calculated cell is nearly 4 copies of a smaller one, whose bands it folds together.", "Real 4f levels can lie within the gap, and absorb light below it.", "The remaining notes are on the crystal's structure and ground state.", "Er is calculated as trivalent, with its 4f electrons held in the core, so their moment and levels are left out. Its PAW file is pslibrary's, regenerated with an added f projector that was set by agreement with VASP.", "The ground state's values with spin–orbit coupling are our DFT code's without it, plus the changes that VASP finds in r²SCAN, since our DFT code can't add it with our PAW files that hold 4f electrons in the core."], "caution": "The crystal's structure or ground state is in some doubt; see the notes after the results.", "values": {"band_gap_eV": 2.0, "gap_type": null, "least_direct_gap_eV": null, "band_gap_with_spin_orbit_eV": 1.87}, "structure": {"cell": {"a": 7.964, "c": 22.375}, "sites": [["Tl", "3a", 0, 0, 0], ["Tl", "9e", 0.5, 0, 0], ["Er", "3b", 0, 0, 0.5], ["Y", "9d", 0.5, 0, 0.5], ["S", "6c", 0, 0, 0.2335], ["S", "18h", 0.1654, 0.8346, 0.5664]], "relaxed_in": "r²SCAN+rVV10", "starting_structure": "a calculated one from the Alexandria database"}, "ground_state": {"method": "r²SCAN+rVV10", "program": "our DFT code", "energy_above_hull_meV_per_atom": 0, "band_gap_eV": 1.67, "band_gap_with_spin_orbit_eV": 1.54, "magnetic_order_without_4f_moments": "none"}, "notes_on_the_results": {"notes": ["The gap with spin–orbit coupling is HSE06's, less the 0.13 eV that the coupling takes from the gap in VASP's r²SCAN on this structure. That is only an estimate, and may be too wide, since VASP's band edges weren't searched for. The coupling can't be added in our DFT code, since our PAW files with 4f electrons in the core are only scalar-relativistic.", "The remaining notes are on the crystal's structure and ground state.", "The ground state's band edges weren't searched for again with spin–orbit coupling, so its gap with that may be too wide."]}, "run_times": {"this_property": ["Our DFT code, HSE06 single point with band energies (16 atoms, 25 k-points, bands at 1 k-point): 63 s on 16 vCPUs (Intel Xeon)."]}}